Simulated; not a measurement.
{"formula": "Zn8TeSe7", "space_group": "F-43m", "property": "core-level binding energy in X-ray photoemission", "of": {"line": "Te 3d5/2"}, "method": {"name": "HSE06 without the valence electrons' spin–orbit coupling, with a core electron taken out of one atom in a supercell of 64 atoms, and the valence electrons relaxed (ΔSCF)", "program": "dft", "known_error": "In our tests without moments, this calculation in HSE06 put 15 measured lines of elements past Ti too low by 0.4 to 2.8 eV, so only differences between one element's crystals should be set against measurements."}, "notes": ["The hole leaves the supercell charged. The DFT code adds 0.27 eV for its periodic images, with the electrons' permittivity of 6.6 that it gives in r²SCAN.", "Counted from the valence band's top, an energy tells as much of that top as of the atom's charge, and a spectrum that is counted from the Fermi level would lie higher.", "If the valence band's top is mainly of the p states of Te, spin–orbit coupling would raise it, and the energy with it, by tenths of an eV.", "The energies are the calculation's own, with no measured line to set their scale. In the supercell, the DFT code's search for a lower state of the electrons was off. Satellites, vibrations and surfaces are left out.", "The remaining notes are on the crystal's structure and ground state.", "The gap in r²SCAN is typically 20 to 30% too narrow, by our tests.", "With spin–orbit coupling a gap in r²SCAN is usually too narrow, so it needn't be nearer the real one than the gap without."], "values": {"binding_energy_from_the_valence_band_top_eV": 568.67, "counted_from": "the valence band's top"}, "structure": {"cell": {"a": 11.449}, "sites": [["Zn", "16e", 0.1299, 0.1299, 0.1299], ["Zn", "16e", 0.6247, 0.6247, 0.6247], ["Te", "4a", 0, 0, 0], ["Se", "4b", 0.5, 0.5, 0.5], ["Se", "24g", 0.5005, 0.25, 0.25]], "relaxed_in": "r²SCAN", "starting_structure": "an ordered model of a disordered alloy, made by putting other elements into a structure from the Materials Project or the Crystallography Open Database and relaxing it with the learned potential PET-OMat"}, "ground_state": {"method": "r²SCAN", "program": "dft", "energy_above_hull_meV_per_atom": 13, "magnetic_order": "none"}, "notes_on_the_results": {"notes": ["The same calculation in plain r²SCAN gives 571.70 eV. Part of that difference is the core's own, and alike in all of the element's crystals."]}, "run_times": {"this_property": ["HSE06 single point (16 atoms, 32 k-points): 40 s on 16 vCPUs (AMD EPYC).", "r²SCAN DFPT permittivity and Born charges with their ground state (16 atoms, 4×4×4 k-mesh, further k-points of its own for the field's response): 39 s on 16 vCPUs (AMD EPYC).", "pydefect, image-charge correction: 2 s on 4 vCPUs (AMD EPYC).", "HSE06 ΔSCF core-level binding energy from a ground state and a spin-polarised core-hole run (64 atoms, 2×2×2 k-mesh): 44 min on 32 vCPUs (Intel Xeon).", "r²SCAN single point (16 atoms, 32 k-points): 11 s on 4 vCPUs (AMD EPYC).", "r²SCAN ΔSCF core-level binding energy from a ground state and a spin-polarised core-hole run (64 atoms, 2×2×2 k-mesh): 2.1 min on 16 vCPUs (AMD EPYC).", "Together these used 24 vCPU-hours."]}}